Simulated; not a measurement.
{"formula": "C11H10Cu2I2N2S", "space_group": "P-1", "property": "relaxed structure and formation energy", "method": {"name": "r²SCAN+rVV10", "program": "dft", "known_error": "On molecular and organic crystals with hydrogen in our tests, none with a Hubbard U, it put 14 formation energies 0.1 eV per atom below their measured enthalpies, and made volumes 5% too small, on average. Its competing phases and elements may have used any of our builds. Put on one zero, their energies agreed within 0.13 meV per atom in nine of ten, but about one magnetic run in fifty ended in another state."}, "notes": ["The values with spin–orbit coupling rest on a further run, with no atom moved. All the others leave it out.", "The hull is built from a list of measured and predicted phases of these elements, in the same method. Most of those were relaxed by a learned potential and then loosely by DFT, which in a few left the potential's cell as it was.", "In our tests the cohesive energies of 22 transition metals missed by 0.4 eV per atom on average, and a compound carries its elements' errors in proportion.", "The formation energy leaves out zero-point energy, which matters with so much hydrogen.", "An organic compound can lie far above the hull and still keep, since its bonds change only over high barriers.", "The groups are judged by their atoms' distances, and leave out bonds to metals.", "A label such as N1 counts that element's sites, in the structure's order.", "Our list of phases has no other structure of this formula, so none was compared.", "r²SCAN binds monovalent Cu in halides too weakly against divalent Cu and the metal, by 0.3 to 0.5 eV for each Cu atom in our tests against measurement. So it makes the real CuCl, CuBr and CuI unstable, and halides with less Cu too stable.", "r²SCAN+rVV10 puts Cu's and Ag's filled d levels too high, so such a compound's gap is typically 0.6 to 1.1 eV too narrow, and can close."], "values": {"formation_energy_eV_per_atom": -0.037, "energy_above_hull_meV_per_atom": 224, "cohesive_energy_eV_per_atom": 4.75, "band_gap_eV": 1.75, "gap_is_direct": false, "least_direct_gap_eV": 1.76, "density_g_per_cm3": 2.76, "volume_Å3_per_atom": 12.54, "magnetic_order": "none", "formation_energy_with_spin_orbit_eV_per_atom": -0.035, "band_gap_with_spin_orbit_eV": 1.71, "least_direct_gap_with_spin_orbit_eV": 1.72, "covalent_groups_of_non_metals_per_formula_unit": {"C11H10N2S": 1}, "dimensions_of_bonding": 2, "is_polar": false, "nearest_neighbours_Å": {"H–C": 1.08, "N–C": 1.34, "C–C": 1.38, "C–S": 1.76, "N–Cu": 1.99, "Cu–I": 2.57}, "neighbours": {"N1 and N2": "2 C at 1.34 to 1.35 Å (118 to 119° apart) and 1 Cu at 1.99 to 2.02 Å", "H1, H2, H3, H4, H5, H6, H7, H8, H9 and H10": "1 C at 1.08 to 1.10 Å", "Cu1 and Cu2": "1 N at 1.99 to 2.02 Å, 1 S at 2.28 to 2.36 Å, 1 Cu at 2.52 to 2.53 Å and 2 I at 2.57 to 2.64 Å [CuNSI₂, with angles of 81 to 123°]", "C1, C2 and C4": "1 H at 1.08 to 1.09 Å, 1 N at 1.34 to 1.35 Å and 1 C at 1.38 Å (N–C–C 122 to 123°)", "C3, C5, C6, C7 and C8": "1 H at 1.08 Å and 2 C at 1.38 to 1.39 Å (C–C–C 119°)", "C9": "1 N at 1.35 Å and 2 C at 1.39 and 1.50 Å", "C10": "2 C at 1.39 Å (119° apart) and 1 S at 1.76 Å", "C11": "2 H at 1.09 and 1.10 Å (110° apart), 1 C at 1.50 Å and 1 S at 1.82 Å (C–C–S 107°)", "S": "2 C at 1.76 and 1.82 Å (102° apart) and 2 Cu at 2.28 and 2.36 Å", "I1 and I2": "2 Cu at 2.57 to 2.64 Å (57 to 58° apart)"}, "shortest_distances_of_other_pairs_Å": {"Cu–C": 2.9}, "lowest_mixture_of_other_formulas": [{"formula": "NH4I", "space_group": "P4/nmm", "share_of_atoms": 0.429, "formation_energy_eV_per_atom": -0.499, "structure_is_from": "the Materials Project"}, {"formula": "C", "share_of_atoms": 0.375}, {"formula": "CH4", "space_group": "I-43m", "share_of_atoms": 0.089, "formation_energy_eV_per_atom": -0.258, "structure_is_from": "the Materials Project"}, {"formula": "Cu3S2", "space_group": "P-42_1m", "share_of_atoms": 0.089, "formation_energy_eV_per_atom": -0.267, "structure_is_by_analogy": true}, {"formula": "Cu", "share_of_atoms": 0.018}], "energy_above_that_mixture_meV_per_atom": 224}, "structure": {"cell": {"a": 7.62, "b": 8.358, "c": 11.757, "alpha": 93.45, "beta": 91.34, "gamma": 109.84}, "sites": [["N", "2i", 0.1274, 0.4238, 0.3769], ["N", "2i", 0.2003, 0.22, 0.1219], ["H", "2i", 0.0173, 0.297, 0.0259], ["H", "2i", 0.0209, 0.1927, 0.4487], ["H", "2i", 0.0929, 0.888, 0.2863], ["H", "2i", 0.1167, 0.3822, 0.7706], ["H", "2i", 0.2057, 0.6509, 0.2997], ["H", "2i", 0.2273, 0.1561, 0.7989], ["H", "2i", 0.2631, 0.9471, 0.9321], ["H", "2i", 0.3068, 0.856, 0.6078], ["H", "2i", 0.4131, 0.0735, 0.3179], ["H", "2i", 0.4937, 0.0875, 0.1757], ["Cu", "2i", 0.3916, 0.4476, 0.4122], ["Cu", "2i", 0.4302, 0.4095, 0.0804], ["C", "2i", 0.0155, 0.715, 0.5991], ["C", "2i", 0.0283, 0.2005, 0.0805], ["C", "2i", 0.0704, 0.9719, 0.2251], ["C", "2i", 0.0872, 0.541, 0.3181], ["C", "2i", 0.092, 0.4769, 0.7199], ["C", "2i", 0.1064, 0.0512, 0.8212], ["C", "2i", 0.1275, 0.9344, 0.8945], ["C", "2i", 0.1994, 0.7423, 0.6319], ["C", "2i", 0.2212, 0.1073, 0.1936], ["C", "2i", 0.239, 0.6212, 0.6943], ["C", "2i", 0.4156, 0.1348, 0.2383], ["S", "2i", 0.4671, 0.6352, 0.7374], ["I", "2i", 0.3738, 0.6939, 0.0658], ["I", "2i", 0.3974, 0.2275, 0.563]], "relaxed_in": "r²SCAN+rVV10", "before_relaxation": {"source": "a measured one from the Crystallography Open Database", "space_group": "P-1", "cell": {"a": 7.767, "b": 8.238, "c": 12.241, "alpha": 92.53, "beta": 93.78, "gamma": 109.72}, "sites": [["N", "2i", 0.1253, 0.4161, 0.3704], ["N", "2i", 0.2015, 0.2088, 0.1221], ["H", "2i", 0.0106, 0.2656, 0.0326], ["H", "2i", 0.0136, 0.2177, 0.4573], ["H", "2i", 0.0987, 0.9008, 0.287], ["H", "2i", 0.12, 0.4221, 0.7844], ["H", "2i", 0.179, 0.6081, 0.2741], ["H", "2i", 0.1998, 0.1377, 0.7867], ["H", "2i", 0.2414, 0.95, 0.915], ["H", "2i", 0.2909, 0.8177, 0.5904], ["H", "2i", 0.4227, 0.0705, 0.3077], ["H", "2i", 0.4823, 0.0821, 0.1855], ["Cu", "2i", 0.3905, 0.4431, 0.4119], ["Cu", "2i", 0.4249, 0.4012, 0.0765], ["C", "2i", 0.0139, 0.7075, 0.5914], ["C", "2i", 0.0286, 0.1892, 0.0833], ["C", "2i", 0.0787, 0.9725, 0.2336], ["C", "2i", 0.0827, 0.5196, 0.3009], ["C", "2i", 0.0962, 0.4964, 0.7341], ["C", "2i", 0.0986, 0.0493, 0.8092], ["C", "2i", 0.1229, 0.9386, 0.8851], ["C", "2i", 0.197, 0.7308, 0.6201], ["C", "2i", 0.2249, 0.1002, 0.1968], ["C", "2i", 0.2386, 0.6237, 0.6934], ["C", "2i", 0.4203, 0.1284, 0.2397], ["S", "2i", 0.4669, 0.6391, 0.735], ["I", "2i", 0.3767, 0.6938, 0.0578], ["I", "2i", 0.402, 0.227, 0.5626]]}}, "measured": ["Measured at 223 K: a = 7.767 Å, b = 8.238 Å, c = 12.241 Å, α = 92.53°, β = 93.78° and γ = 109.72° (Bai et al., Dalton transactions, 2013; COD 7022910). The relaxed volume is 4.3% smaller. In the measured cell, the relaxed fractional coordinates put every atom but H within 0.27 Å of its measured place, and every H within 0.45 Å. A measured place of H is often rough, above all where it was found with X-rays, which hardly see H and put it too near the atom that it is bonded to. One Cu atom's nearest S in the measured crystal lies at 2.48 Å, and in the relaxed one those two lie 2.36 Å apart. Either the calculation or the measurement may be at fault, since published coordinates are often much less sure than the cell."], "notes_on_the_results": {"notes": ["DFT reaches this structure both by itself and after a learned potential has taken the relaxation's first steps. No distortion of lower symmetry was looked for, except any that an order of spins or orbitals brings, so the crystal may be unstable against one.", "Through its 1 N, 1 S and 2 I, each Cu shares an edge with 1 Cu, and a corner with 1 Cu (Cu–S–Cu 116°). That count leaves out C.", "The strongest bonds, judged by their lengths, form layers, and the shortest contact between those is H–H at 2.33 Å. Between atoms other than H it is C–C at 3.31 Å.", "The formation energy is relative to N₂ molecules, H₂ molecules, fcc Cu, graphite, orthorhombic S₈ and solid I₂.", "No moments survive from a start with parallel spins.", "The band gap is indirect, from a point near k = (0.17, 0, 0) to the zone-boundary point k = (0, 0.5, 0). The least direct gap lies at the zone-boundary point k = (0, 0, 0.5). Here k is in the reciprocal axes of the conventional cell."]}, "run_times": {"relaxation_and_ground_state": ["The learned potential PET-MAD, first guess at the structure, which DFT may not use (56 atoms): 58 s on 4 vCPUs (AMD EPYC).", "r²SCAN+rVV10 single point, 3 runs (56 atoms): from 9 s (12 k-points) to 24 s (18 k-points, spin-polarised) on 16 vCPUs (AMD EPYC), summing to 55 s.", "r²SCAN+rVV10 relaxation, 5 runs (56 atoms): from 13 s (18 k-points, 2 steps) to 64 s (18 k-points, 14 steps) on 16 vCPUs (AMD EPYC), summing to 2.8 min.", "r²SCAN+rVV10 single point with band energies, 2 runs (56 atoms, 18 k-points): 29 s (bands at 52 k-points) and 30 s (bands at 64 k-points) on 16 vCPUs (AMD EPYC).", "r²SCAN+rVV10+SOC single point with band energies (56 atoms, 12 k-points, bands at 13 k-points): 37 s on 16 vCPUs (AMD EPYC).", "Together these used 88 vCPU-minutes."]}}